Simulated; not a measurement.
{"series": "On fluorinated bixbyite Y₂O₃(111), with 3.1 F per nm², one Y atom takes 2 of an anionic ligand in exchange for the surface's halide", "what_changes": "the ligand", "about": "These values are gathered from the members' own records, and the series may have further members that aren't given here. A pair of members is compared in the methods that have both. The methods disagree on it if two put it in opposite orders, each by more than any stated margin, and it's otherwise too close to tell if one is within that margin. Signs are counted likewise. A percentage is null where the mean size is within the margin. Agreement between methods doesn't show that they're right.", "quantities": [{"quantity": "the energy to take up the last ligand from its acid, in eV", "methods_and_checks": ["A model of a step in thermal atomic layer etching. Materials and reagents are varied systematically, so this pair needn't be a known or workable etch. Each value is the energy of its equation's right side less the left, so a large positive one is a very unfavourable step. What isn't in square brackets is a gas. Each gas is the one written molecule, though some would condense or form dimers, as those of Al and Ga do strongly. Plane-wave PAW DFT, with no zero-point terms. Learned potentials proposed the structures, r²SCAN+rVV10 converged them, and any other method is a single point on those. RPBE has no dispersion term, so can put a state that dispersion binds, as it does a large adsorbed molecule, far too high. This sort missed our check against the temperatures at which chlorosilanes and TiCl₄ begin to etch fluoride powders, which tests only an order. Over 17 cases, the energy of an atom's whole removal from one flat face in r²SCAN+rVV10 put 28 of 38 like pairs (74%) in the measured order, where the mark was 75% and chance gives 50%. Those cases rest on seven slabs, and no other ligand or sort of surface was tested. With two or more ligands on the atom, one search alone can miss a far lower form. "], "members": [{"member": "CH₃", "note": "[Y with 1 CH₃] + CH₄ → [Y with 2 CH₃] + HF.", "r²SCAN+rVV10": 3.09, "HSE06-D3(BJ)": 2.9, "rev-vdW-DF2": 3.0, "RPBE": 3.13, "ωB97M-V": 3.01}, {"member": "Cl", "note": "[Y with 1 Cl] + HCl → [Y with 2 Cl] + HF. By a learned potential, the surface with 2 Cl on its Y atom and 2 F fewer is metastable by about 0.8 eV.", "r²SCAN+rVV10": 0.06, "HSE06-D3(BJ)": -0.11, "rev-vdW-DF2": 0.1, "RPBE": 0.24, "ωB97M-V": 0.04}, {"member": "H", "note": "[Y with 1 H] + H₂ → [Y with 2 H] + HF. With 2 H, a form with a ligand on a neighbouring atom may lie lower.", "r²SCAN+rVV10": 2.48, "HSE06-D3(BJ)": 2.24, "rev-vdW-DF2": 2.37, "RPBE": 2.18, "ωB97M-V": 2.38}, {"member": "HCOO", "note": "[Y with 1 HCOO] + HCOOH → [Y with 2 HCOO] + HF. By a learned potential, the surface with 2 HCOO on its Y atom and 2 F fewer is metastable by about 0.6 eV.", "r²SCAN+rVV10": 0.16, "HSE06-D3(BJ)": 0.1, "rev-vdW-DF2": 0.21, "RPBE": 0.56, "ωB97M-V": 0.13}, {"member": "I", "note": "[Y with 1 I] + HI → [Y with 2 I] + HF. By a learned potential, the surface with 2 I on its Y atom and 2 F fewer is metastable by about 1.4 eV.", "r²SCAN+rVV10": 0.28, "HSE06-D3(BJ)": -0.07, "rev-vdW-DF2": 0.35, "RPBE": 0.57, "ωB97M-V": 0.23}, {"member": "NMe₂", "note": "[Y with 1 NMe₂] + HNMe₂ → [Y with 2 NMe₂] + HF. NMe₂ is dimethylamide. By a learned potential, the surface with 2 NMe₂ on its Y atom and 2 F fewer is metastable by about 1.0 eV.", "r²SCAN+rVV10": 2.12, "HSE06-D3(BJ)": 1.95, "rev-vdW-DF2": 2.09, "RPBE": 2.78, "ωB97M-V": 2.09}, {"member": "OCH₃", "note": "[Y with 1 OCH₃] + CH₃OH → [Y with 2 OCH₃] + HF.", "r²SCAN+rVV10": 0.57, "HSE06-D3(BJ)": 0.48, "rev-vdW-DF2": 0.52, "RPBE": 0.79, "ωB97M-V": 0.52}, {"member": "acac", "note": "No reliable value was found."}, {"member": "hfac", "note": "[Y with 1 hfac] + Hhfac → [Y with 2 hfac] + HF. With 1 hfac, 1 of the surface's own F has gone to a new site, and that state's energy includes this, on which the methods can differ much. With 2 hfac, a ligand is mainly bonded to a neighbouring Y atom. hfac is hexafluoroacetylacetonate. By a learned potential, the surface with 2 hfac on its Y atom and 2 F fewer is metastable by about 1.0 eV.", "r²SCAN+rVV10": -0.15, "HSE06-D3(BJ)": 0.03, "rev-vdW-DF2": 0.1, "RPBE": 1.32, "ωB97M-V": -0.19}], "agreement": {"margin": 0.03, "all methods but RPBE": {"on_each_member's_sign": {"agree": 5, "disagree": 3}, "on_each_pair's_order": {"agree": 25, "disagree": 3}}, "all methods": {"on_each_member's_sign": {"agree": 5, "disagree": 3}, "on_each_pair's_order": {"agree": 22, "disagree": 6}}, "HSE06-D3(BJ) against r²SCAN+rVV10": {"on_each_member's_sign": {"agree": 5, "disagree": 2, "too_close_to_tell": 1}, "on_each_pair's_order": {"agree": 25, "disagree": 3}, "mean_difference": -0.136, "mean_absolute_difference_as_percent_of_the_mean_size": 16.3, "mean_absolute_difference_in_changes_between_members_as_percent_of_their_mean_size": 12.0}, "rev-vdW-DF2 against r²SCAN+rVV10": {"on_each_member's_sign": {"agree": 7, "disagree": 1}, "on_each_pair's_order": {"agree": 27, "disagree": 0, "too_close_to_tell": 1}, "mean_difference": 0.0163, "mean_absolute_difference_as_percent_of_the_mean_size": 7.7, "mean_absolute_difference_in_changes_between_members_as_percent_of_their_mean_size": 9.0}, "ωB97M-V against r²SCAN+rVV10": {"on_each_member's_sign": {"agree": 8, "disagree": 0}, "on_each_pair's_order": {"agree": 28, "disagree": 0}, "mean_difference": -0.05, "mean_absolute_difference_as_percent_of_the_mean_size": 4.5, "mean_absolute_difference_in_changes_between_members_as_percent_of_their_mean_size": 2.1}, "RPBE against r²SCAN+rVV10": {"on_each_member's_sign": {"agree": 7, "disagree": 1}, "on_each_pair's_order": {"agree": 22, "disagree": 5, "too_close_to_tell": 1}, "mean_difference": 0.37, "mean_absolute_difference_as_percent_of_the_mean_size": 40.0, "mean_absolute_difference_in_changes_between_members_as_percent_of_their_mean_size": 39.6}}}, {"quantity": "the energy for the atom to leave with its ligands, in eV", "methods_and_checks": ["A model of a step in thermal atomic layer etching. Materials and reagents are varied systematically, so this pair needn't be a known or workable etch. Each value is the energy of its equation's right side less the left, so a large positive one is a very unfavourable step. What isn't in square brackets is a gas. Each gas is the one written molecule, though some would condense or form dimers, as those of Al and Ga do strongly. Plane-wave PAW DFT, with no zero-point terms. Learned potentials proposed the structures, r²SCAN+rVV10 converged them, and any other method is a single point on those. RPBE has no dispersion term, so can put a state that dispersion binds, as it does a large adsorbed molecule, far too high. This sort missed our check against the temperatures at which chlorosilanes and TiCl₄ begin to etch fluoride powders, which tests only an order. Over 17 cases, the energy of an atom's whole removal from one flat face in r²SCAN+rVV10 put 28 of 38 like pairs (74%) in the measured order, where the mark was 75% and chance gives 50%. Those cases rest on seven slabs, and no other ligand or sort of surface was tested. With two or more ligands on the atom, one search alone can miss a far lower form. "], "members": [{"member": "CH₃", "note": "[Y with 2 CH₃] → [vacancy] + YF(CH₃)₂.", "r²SCAN+rVV10": 7.92, "HSE06-D3(BJ)": 7.8, "rev-vdW-DF2": 7.06, "RPBE": 4.95, "ωB97M-V": 8.28}, {"member": "Cl", "note": "[Y with 2 Cl] → [vacancy] + YFCl₂. By a learned potential, the surface with 2 Cl on its Y atom and 2 F fewer is metastable by about 0.8 eV.", "r²SCAN+rVV10": 8.55, "HSE06-D3(BJ)": 8.52, "rev-vdW-DF2": 7.7, "RPBE": 5.56, "ωB97M-V": 8.86}, {"member": "H", "note": "[Y with 2 H] → [vacancy] + YH₂F. With 2 H, a form with a ligand on a neighbouring atom may lie lower.", "r²SCAN+rVV10": 8.5, "HSE06-D3(BJ)": 8.38, "rev-vdW-DF2": 7.74, "RPBE": 6.12, "ωB97M-V": 8.74}, {"member": "HCOO", "note": "[Y with 2 HCOO] → [vacancy] + YF(HCOO)₂. By a learned potential, the surface with 2 HCOO on its Y atom and 2 F fewer is metastable by about 0.6 eV.", "r²SCAN+rVV10": 7.62, "HSE06-D3(BJ)": 7.47, "rev-vdW-DF2": 6.75, "RPBE": 4.47, "ωB97M-V": 7.94}, {"member": "I", "note": "[Y with 2 I] → [vacancy] + YFI₂. By a learned potential, the surface with 2 I on its Y atom and 2 F fewer is metastable by about 1.4 eV.", "r²SCAN+rVV10": 8.32, "HSE06-D3(BJ)": 8.55, "rev-vdW-DF2": 7.46, "RPBE": 5.15, "ωB97M-V": 8.69}, {"member": "NMe₂", "note": "[Y with 2 NMe₂] → [vacancy] + YF(NMe₂)₂. By a learned potential, the surface with 2 NMe₂ on its Y atom and 2 F fewer is metastable by about 1.0 eV.", "r²SCAN+rVV10": 7.28, "HSE06-D3(BJ)": 7.2, "rev-vdW-DF2": 6.32, "RPBE": 3.37, "ωB97M-V": 7.67}, {"member": "OCH₃", "note": "[Y with 2 OCH₃] → [vacancy] + YF(OCH₃)₂.", "r²SCAN+rVV10": 8.59, "HSE06-D3(BJ)": 8.45, "rev-vdW-DF2": 7.75, "RPBE": 5.52, "ωB97M-V": 8.94}, {"member": "acac", "note": "No reliable value was found."}, {"member": "hfac", "note": "[Y with 2 hfac] → [vacancy] + YF(hfac)₂. With 2 hfac, a ligand is mainly bonded to a neighbouring Y atom. By a learned potential, the surface with 2 hfac on its Y atom and 2 F fewer is metastable by about 1.0 eV.", "r²SCAN+rVV10": 7.33, "HSE06-D3(BJ)": 7.0, "rev-vdW-DF2": 6.2, "RPBE": 2.57, "ωB97M-V": 7.6}], "agreement": {"margin": 0.03, "all methods but RPBE": {"on_each_member's_sign": {"agree": 8, "disagree": 0}, "on_each_pair's_order": {"agree": 21, "disagree": 5, "too_close_to_tell": 2}}, "all methods": {"on_each_member's_sign": {"agree": 8, "disagree": 0}, "on_each_pair's_order": {"agree": 21, "disagree": 6, "too_close_to_tell": 1}}, "HSE06-D3(BJ) against r²SCAN+rVV10": {"on_each_member's_sign": {"agree": 8, "disagree": 0}, "on_each_pair's_order": {"agree": 23, "disagree": 4, "too_close_to_tell": 1}, "mean_difference": -0.0925, "mean_absolute_difference_as_percent_of_the_mean_size": 1.9, "mean_absolute_difference_in_changes_between_members_as_percent_of_their_mean_size": 25.7}, "rev-vdW-DF2 against r²SCAN+rVV10": {"on_each_member's_sign": {"agree": 8, "disagree": 0}, "on_each_pair's_order": {"agree": 25, "disagree": 2, "too_close_to_tell": 1}, "mean_difference": -0.891, "mean_absolute_difference_as_percent_of_the_mean_size": 11.1, "mean_absolute_difference_in_changes_between_members_as_percent_of_their_mean_size": 17.7}, "ωB97M-V against r²SCAN+rVV10": {"on_each_member's_sign": {"agree": 8, "disagree": 0}, "on_each_pair's_order": {"agree": 27, "disagree": 1}, "mean_difference": 0.326, "mean_absolute_difference_as_percent_of_the_mean_size": 4.1, "mean_absolute_difference_in_changes_between_members_as_percent_of_their_mean_size": 9.4}, "RPBE against r²SCAN+rVV10": {"on_each_member's_sign": {"agree": 8, "disagree": 0}, "on_each_pair's_order": {"agree": 24, "disagree": 4}, "mean_difference": -3.3, "mean_absolute_difference_as_percent_of_the_mean_size": 41.2, "mean_absolute_difference_in_changes_between_members_as_percent_of_their_mean_size": 120.0}}}, {"quantity": "the energy of the whole removal from this site, in eV", "methods_and_checks": ["A model of a step in thermal atomic layer etching. Materials and reagents are varied systematically, so this pair needn't be a known or workable etch. Each value is the energy of its equation's right side less the left, so a large positive one is a very unfavourable step. What isn't in square brackets is a gas. Each gas is the one written molecule, though some would condense or form dimers, as those of Al and Ga do strongly. Plane-wave PAW DFT, with no zero-point terms. Learned potentials proposed the structures, r²SCAN+rVV10 converged them, and any other method is a single point on those. RPBE has no dispersion term, so can put a state that dispersion binds, as it does a large adsorbed molecule, far too high. This sort missed our check against the temperatures at which chlorosilanes and TiCl₄ begin to etch fluoride powders, which tests only an order. Over 17 cases, the energy of an atom's whole removal from one flat face in r²SCAN+rVV10 put 28 of 38 like pairs (74%) in the measured order, where the mark was 75% and chance gives 50%. Those cases rest on seven slabs, and no other ligand or sort of surface was tested. With two or more ligands on the atom, one search alone can miss a far lower form. "], "members": [{"member": "CH₃", "note": "[surface] + 2 CH₄ → [vacancy] + YF(CH₃)₂ + 2 HF.", "r²SCAN+rVV10": 14.06, "HSE06-D3(BJ)": 13.58, "rev-vdW-DF2": 13.04, "RPBE": 11.17, "ωB97M-V": 14.26}, {"member": "Cl", "note": "[surface] + 2 HCl → [vacancy] + YFCl₂ + 2 HF.", "r²SCAN+rVV10": 8.61, "HSE06-D3(BJ)": 8.24, "rev-vdW-DF2": 7.84, "RPBE": 5.98, "ωB97M-V": 8.88}, {"member": "H", "note": "[surface] + 2 H₂ → [vacancy] + YH₂F + 2 HF.", "r²SCAN+rVV10": 13.46, "HSE06-D3(BJ)": 12.87, "rev-vdW-DF2": 12.49, "RPBE": 10.49, "ωB97M-V": 13.5}, {"member": "HCOO", "note": "[surface] + 2 HCOOH → [vacancy] + YF(HCOO)₂ + 2 HF.", "r²SCAN+rVV10": 7.96, "HSE06-D3(BJ)": 7.7, "rev-vdW-DF2": 7.19, "RPBE": 5.59, "ωB97M-V": 8.21}, {"member": "I", "note": "[surface] + 2 HI → [vacancy] + YFI₂ + 2 HF.", "r²SCAN+rVV10": 8.67, "HSE06-D3(BJ)": 8.24, "rev-vdW-DF2": 7.98, "RPBE": 6.09, "ωB97M-V": 8.97}, {"member": "NMe₂", "note": "[surface] + 2 HNMe₂ → [vacancy] + YF(NMe₂)₂ + 2 HF.", "r²SCAN+rVV10": 11.42, "HSE06-D3(BJ)": 11.03, "rev-vdW-DF2": 10.42, "RPBE": 8.74, "ωB97M-V": 11.74}, {"member": "OCH₃", "note": "[surface] + 2 CH₃OH → [vacancy] + YF(OCH₃)₂ + 2 HF.", "r²SCAN+rVV10": 9.72, "HSE06-D3(BJ)": 9.39, "rev-vdW-DF2": 8.77, "RPBE": 7.05, "ωB97M-V": 9.97}, {"member": "acac", "note": "[surface] + 2 Hacac → [vacancy] + YF(acac)₂ + 2 HF.", "r²SCAN+rVV10": 7.35, "HSE06-D3(BJ)": 7.04, "rev-vdW-DF2": 6.62, "RPBE": 5.09, "ωB97M-V": 7.48}, {"member": "hfac", "note": "[surface] + 2 Hhfac → [vacancy] + YF(hfac)₂ + 2 HF.", "r²SCAN+rVV10": 7.17, "HSE06-D3(BJ)": 6.89, "rev-vdW-DF2": 6.46, "RPBE": 4.94, "ωB97M-V": 7.37}], "agreement": {"margin": 0.03, "all methods but RPBE": {"on_each_member's_sign": {"agree": 9, "disagree": 0}, "on_each_pair's_order": {"agree": 35, "disagree": 0, "too_close_to_tell": 1}}, "all methods": {"on_each_member's_sign": {"agree": 9, "disagree": 0}, "on_each_pair's_order": {"agree": 35, "disagree": 0, "too_close_to_tell": 1}}, "HSE06-D3(BJ) against r²SCAN+rVV10": {"on_each_member's_sign": {"agree": 9, "disagree": 0}, "on_each_pair's_order": {"agree": 35, "disagree": 0, "too_close_to_tell": 1}, "mean_difference": -0.382, "mean_absolute_difference_as_percent_of_the_mean_size": 3.9, "mean_absolute_difference_in_changes_between_members_as_percent_of_their_mean_size": 4.1}, "rev-vdW-DF2 against r²SCAN+rVV10": {"on_each_member's_sign": {"agree": 9, "disagree": 0}, "on_each_pair's_order": {"agree": 36, "disagree": 0}, "mean_difference": -0.846, "mean_absolute_difference_as_percent_of_the_mean_size": 8.6, "mean_absolute_difference_in_changes_between_members_as_percent_of_their_mean_size": 5.3}, "ωB97M-V against r²SCAN+rVV10": {"on_each_member's_sign": {"agree": 9, "disagree": 0}, "on_each_pair's_order": {"agree": 36, "disagree": 0}, "mean_difference": 0.218, "mean_absolute_difference_as_percent_of_the_mean_size": 2.2, "mean_absolute_difference_in_changes_between_members_as_percent_of_their_mean_size": 3.4}, "RPBE against r²SCAN+rVV10": {"on_each_member's_sign": {"agree": 9, "disagree": 0}, "on_each_pair's_order": {"agree": 36, "disagree": 0}, "mean_difference": -2.59, "mean_absolute_difference_as_percent_of_the_mean_size": 26.3, "mean_absolute_difference_in_changes_between_members_as_percent_of_their_mean_size": 10.3}}}]}